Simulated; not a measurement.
{"formula": "PdCl2", "space_group": "P2_1/c", "property": "band gap under pressure", "method": {"name": "r²SCAN+rVV10, from cells of slightly less and more volume with the shape and atoms relaxed, at 0 K", "program": "dft", "known_error": "In our tests of r²SCAN on nine mostly stiff crystals without moments, the gap's dE/d ln V was on average 1.0 eV from the measured one and its dE/dP 7 meV per GPa, though a soft crystal's error per GPa can be many times that."}, "notes": ["Its molecules, chains or layers are only weakly bound to one another, so the modulus, and any slope per GPa, is rough."], "caution": "Some of these results are doubtful; see the notes after them.", "structure": {"cell": {"a": 5.518, "b": 3.83, "c": 6.456, "beta": 107.63}, "sites": [["Pd", "2a", 0, 0, 0], ["Cl", "4e", 0.2575, 0.243, 0.8145]], "relaxed_in": "r²SCAN+rVV10", "starting_structure": "a calculated one from the Materials Project"}, "values": {"gap_slope_with_pressure_meV_per_GPa": -43.4, "gap_slope_with_log_volume_eV": 0.95, "least_direct_gap_slope_with_log_volume_eV": 0.43, "hydrostatic_bulk_modulus_GPa": 21.8}, "ground_state": {"method": "r²SCAN+rVV10", "program": "dft", "energy_above_hull_meV_per_atom": 0, "band_gap_eV": 0.77, "magnetic_order": "none"}, "notes_on_the_results": {"notes": ["With 2% less and more volume (steps of 0.02 in ln V), and the shape and atoms relaxed, the pressure changes by +0.47 and −0.40 GPa, which is a bulk modulus of 21.8 GPa. Each 1% of volume changes a by 0.44%, b by 0.54% and c by 0.01%, and the angles too.", "The r²SCAN+rVV10 gap changes by −19 meV when squeezed and by +19 meV when stretched, so dE/d ln V is 0.95 eV and dE/dP is −43.4 meV per GPa.", "The least direct gap changes by −8 meV when squeezed and by +9 meV when stretched, so its dE/d ln V is 0.43 eV and its dE/dP is −19.9 meV per GPa.", "A slope of under 1 eV in the volume is within the method's error, so even its sign is unsure.", "The remaining notes are on the crystal's structure and ground state.", "In our tests on compounds of Rh, Ir, Pd, Pt or Au with oxygen or a halogen, so narrow a gap in r²SCAN+rVV10 was typically 45 to 65% narrower than HSE06's, which may itself be too wide."]}, "run_times": {"this_property": ["r²SCAN+rVV10 relaxation in a fixed cell, 9 runs (6 atoms, 294 k-points): from 6 s (2 steps) to 10 s (4 steps) on 16 vCPUs (AMD EPYC), summing to 72 s.", "r²SCAN+rVV10 single point with band energies, 3 runs (6 atoms, bands at 74 k-points): from 16 s (168 k-points) to 16 s (160 k-points) on 4 vCPUs (AMD EPYC), summing to 48 s.", "Together these used 22 vCPU-minutes."]}}